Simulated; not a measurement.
{"material": "La₀.₅Y₀.₅InO₃/PbHf₀.₇₅Ti₀.₂₅O₃ on La₀.₅Y₀.₅InO₃(001)", "family": "junctions of perovskite oxides", "design": {"substrate": "La0.5Y0.5InO3", "face": "001", "first": "La0.5Y0.5InO3", "second": "PbHf0.75Ti0.25O3"}, "junction": "La₀.₅Y₀.₅InO₃/PbHf₀.₇₅Ti₀.₂₅O₃ on La₀.₅Y₀.₅InO₃(001)", "structure": "perovskite", "substrate": "La₀.₅Y₀.₅InO₃", "face": "(001)", "method": {"program": "dft", "version": "0.2.0 for most permittivities and relaxations of superlattices", "settings": "PAW at 520 eV. Each layer is relaxed in r²SCAN as a strained bulk crystal. Its band edges are those of a dielectric-dependent hybrid, which is PBE0 with its share of exact exchange set once to the inverse of the layer's electronic permittivity in r²SCAN. r²SCAN adds the shifts from a finer k-mesh and from spin–orbit coupling. The potentials at the atoms of an r²SCAN superlattice line up the two layers, whose middles are held while the interfaces relax, and the barriers are the mean of its two interfaces'."}, "check_against_measurements": {"summary": "The barrier for holes was compared with five measured junctions (Schafranek et al., 2011; Treske et al., 2015; Baniecki et al., 2017; Kim et al., 2019; Hoffmann et al., 2026), which are too few for a verdict. Two of the five are photoemission values that their authors think 0.3 and 0.4 eV too small, and two more junctions were left out since laboratories disagree. Its mean error was 0.58 eV in a value, more than the measured values' mean size of 0.34 eV, and 0.43 eV in a change between two junctions, which beats predicting no change (0.73 eV) only through one of the five. Two barriers calculated as 1.1 eV were measured as 0.16 and 0.30 eV, and one calculated as −0.54 eV as 0.15 eV. HSE06, which hadn't been chosen beforehand, did better on the same five, with 0.37 eV in a value and 0.16 eV in a change. The barrier for electrons did worse than predicting no change, with a mean error of 1.2 eV on six junctions, whose values were derived from valence offsets and gaps, or from tunnelling fits that their authors call underestimates (Kim et al., 2017 and 2019; Cho et al., 2021). Alloys and the gaps are unchecked.", "properties": {"barrier for holes": {"bar": "missed, with too few cases, an error in a change of 0.43 eV, against a bar of 0.35 and 0.73 for predicting no change, and an error in a value of 0.58 eV, against a bar of 0.17", "least_change_taken_as_resolved": "0.75 eV"}}, "failed": {"barrier for electrons": "an error in a change of 0.83 eV, against a bar of 0.13 and 0.27 for predicting no change"}}, "warnings": "An alloy is one small ordered cell, the interfaces are undoped, and the atoms don't vibrate. Whether a layer could be grown, or would relax its strain, separate or take another structure, is untested. Each bulk layer keeps a centre of inversion, so a ferroelectric is calculated unpolarised. The superlattice's free planes can polarise. In five junctions with a titanate, barring their moves in the plane changed the r²SCAN line-up by up to 0.05 eV. Relaxed in the DFT code's r²SCAN, eleven alloys' lattice constants lay from 0.1% below to 0.8% above the interpolated ones, so an alloy's strains can be out by that much. Two B cations in equal amounts are in rock-salt order, whose gap may be far from a random alloy's. The layers share an AO plane at one interface and a BO₂ plane at the other, and the barriers are the mean of the two. Those planes leave no charge even where the cations' valences differ, so any electron gas is left out.", "definitions": "The barrier for electrons is the second layer's conduction edge less the first's, and that for holes is the first's valence edge less the second's. Of the four methods, the last is the result, and the only one that the check against measurements speaks of. The substrate only sets the lattice in the plane. Strain is positive under tension, against a lattice that in an alloy is interpolated linearly between calculated ones.", "barriers_from_the_first_layer_into_the_second_eV": {"r²SCAN": {"electrons": -0.792, "holes": -0.079}, "HSE06": {"electrons": -0.607, "holes": -0.315}, "dielectric-dependent hybrid": {"electrons": -0.77, "holes": -0.611}, "that hybrid with spin–orbit coupling": {"electrons": -0.906, "holes": -0.6}}, "calculated_alignment": "straddling (type I)", "layers": [{"material": "La₀.₅Y₀.₅InO₃", "is_an_ordered_model_of_an_alloy": true, "strains_along_the_cell_vectors_in_the_plane_percent": [0.0, 0.0], "principal_strains_in_the_plane_percent": [0.0, 0.0], "strain_along_the_growth_percent": 0.44, "mean_bonds_A": {"In–O": 2.17}, "mean_B_O_B_angles_degrees": {"in the plane": 141.6, "across the plane": 137.0}, "electronic_permittivity_r2scan": 4.36, "share_of_exact_exchange": 0.229, "orbitals_of_the_edges_r2scan": {"valence": {"O 2p": 0.941, "In 4d": 0.052}, "conduction": {"O 2s": 0.257, "O 2p": 0.148, "In 5s": 0.333, "La 5s": 0.01, "La 6s": 0.143, "Y 4s": 0.006, "Y 5s": 0.097}}, "gap_eV": {"r²SCAN": 3.398, "HSE06": 4.226, "dielectric-dependent hybrid": 4.759, "that hybrid with spin–orbit coupling": 4.759}, "structure_before_relaxing_A": {"symbols": ["O", "O", "O", "O", "O", "O", "O", "O", "O", "O", "O", "O", "In", "In", "In", "In", "La", "Y", "La", "Y"], "cell": [[5.757, 0.0, 0.0], [0.0, 5.757, 0.0], [0.0, 0.0, 8.142]], "positions": [[1.295325, 1.583175, -0.203541], [4.173825, 1.295325, 0.203541], [1.583175, 4.461675, -0.203541], [4.461675, 4.173825, 0.203541], [0.287863, 0.0, 2.0355], [2.590637, 2.8785, 2.0355], [1.295325, 1.583175, 4.274541], [4.173825, 1.295325, 3.867459], [1.583175, 4.461675, 4.274541], [4.461675, 4.173825, 3.867459], [-0.287863, 0.0, 6.1065], [3.166363, 2.8785, 6.1065], [0.0, 0.0, 0.0], [2.8785, 2.8785, 0.0], [0.0, 0.0, 4.071], [2.8785, 2.8785, 4.071], [2.8785, 0.0, 2.0355], [0.0, 2.8785, 2.0355], [2.8785, 0.0, 6.1065], [0.0, 2.8785, 6.1065]]}, "structure_after_relaxing_A": {"symbols": ["O", "O", "O", "O", "O", "O", "O", "O", "O", "O", "O", "O", "In", "In", "In", "In", "La", "Y", "La", "Y"], "cell": [[5.757, 0.0, 0.0], [0.0, 5.757, 0.0], [0.0, 0.0, 8.17775]], "positions": [[1.09892, 1.784112, 7.600979], [4.016213, 1.148228, 0.518042], [1.740787, 4.608772, 7.659708], [4.65808, 3.972888, 0.576771], [0.645577, 0.39198, 2.044437], [2.062054, 3.133154, 2.044437], [1.09892, 1.784112, 4.665646], [4.016213, 1.148228, 3.570833], [1.740787, 4.608772, 4.606917], [4.65808, 3.972888, 3.512104], [5.111423, -0.39198, 6.133312], [3.694946, 2.623846, 6.133312], [-0.0, 0.0, -0.0], [2.8785, 2.8785, -0.0], [-0.0, 0.0, 4.088875], [2.8785, 2.8785, 4.088875], [2.939625, -0.300304, 2.044437], [-0.115959, 2.567547, 2.044437], [2.817375, 0.300304, 6.133312], [0.115959, 3.189453, 6.133312]]}}, {"material": "PbHf₀.₇₅Ti₀.₂₅O₃", "is_an_ordered_model_of_an_alloy": true, "strains_along_the_cell_vectors_in_the_plane_percent": [0.1, 0.1], "principal_strains_in_the_plane_percent": [0.1, 0.1], "strain_along_the_growth_percent": 0.28, "mean_bonds_A": {"Hf–O": 2.085, "Ti–O": 1.992}, "mean_B_O_B_angles_degrees": {"in the plane": 163.3, "across the plane": 163.9}, "electronic_permittivity_r2scan": 6.18, "share_of_exact_exchange": 0.162, "orbitals_of_the_edges_r2scan": {"valence": {"O 2p": 0.764, "Pb 6s": 0.228}, "conduction": {"O 2p": 0.017, "Hf 5d": 0.179, "Ti 3d": 0.775, "Pb 6p": 0.026}}, "gap_eV": {"r²SCAN": 2.527, "HSE06": 3.304, "dielectric-dependent hybrid": 3.377, "that hybrid with spin–orbit coupling": 3.253}, "structure_before_relaxing_A": {"symbols": ["O", "O", "O", "O", "O", "O", "O", "O", "O", "O", "O", "O", "Hf", "Hf", "Hf", "Ti", "Pb", "Pb", "Pb", "Pb"], "cell": [[5.757, 0.0, 0.0], [0.0, 5.757, 0.0], [0.0, 0.0, 8.128913]], "positions": [[1.295325, 1.583175, -0.203201], [4.173825, 1.295325, 0.203201], [1.583175, 4.461675, -0.203201], [4.461675, 4.173825, 0.203201], [0.28788, 0.0, 2.032228], [2.59062, 2.8785, 2.032228], [1.583175, 1.295325, 4.267658], [4.461675, 1.583175, 3.861255], [1.295325, 4.173825, 4.267658], [4.173825, 4.461675, 3.861255], [-0.28788, 0.0, 6.096684], [3.16638, 2.8785, 6.096684], [0.0, 0.0, 0.0], [2.8785, 2.8785, 0.0], [0.0, 0.0, 4.064456], [2.8785, 2.8785, 4.064456], [2.8785, 0.0, 2.032228], [0.0, 2.8785, 2.032228], [2.8785, 0.0, 6.096684], [0.0, 2.8785, 6.096684]]}, "structure_after_relaxing_A": {"symbols": ["O", "O", "O", "O", "O", "O", "O", "O", "O", "O", "O", "O", "Hf", "Hf", "Hf", "Ti", "Pb", "Pb", "Pb", "Pb"], "cell": [[5.757, 0.0, 0.0], [0.0, 5.757, 0.0], [0.009843, -0.033833, 8.156838]], "positions": [[1.180913, 1.676716, 7.904909], [4.022879, 1.147257, 0.024061], [1.743964, 4.57591, 8.132776], [4.58593, 4.046451, 0.251928], [0.231772, 0.183174, 2.04335], [2.683796, 2.676639, 2.097007], [1.513726, 1.432387, 4.327905], [4.332406, 1.513115, 4.054434], [1.434438, 4.210052, 4.102404], [4.253117, 4.29078, 3.828933], [5.535071, -0.217007, 6.113488], [3.083047, 3.046528, 6.05983], [-0.0, 0.0, 0.0], [2.8785, 2.8785, 0.0], [0.004922, -0.016916, 4.078419], [2.883422, 2.861584, 4.078419], [2.845254, 0.063632, 2.058678], [0.008646, 2.863099, 2.141633], [2.921589, -0.097465, 6.09816], [0.001198, 2.860068, 6.015205]]}}], "superlattice": {"thicknesses_A": {"La₀.₅Y₀.₅InO₃": 22.5, "PbHf₀.₇₅Ti₀.₂₅O₃": 26.5}, "atoms_held": [1, 3, 6, 8, 11, 14, 17, 20, 23, 26, 29, 31, 34, 36, 39, 42, 45, 48, 51, 53, 56, 59, 63, 66, 70, 73, 76, 79, 82, 85, 89, 92, 95, 98, 102, 105, 108, 111, 115, 118], "structure_before_relaxing_A": {"symbols": ["O", "O", "O", "O", "O", "O", "O", "O", "O", "O", "O", "O", "O", "O", "O", "O", "O", "O", "O", "O", "O", "O", "O", "O", "O", "O", "O", "O", "O", "O", "O", "O", "O", "In", "In", "In", "In", "In", "In", "In", "In", "In", "In", "In", "La", "La", "La", "Y", "Y", "Y", "La", "La", "Y", "Y", "Y", "O", "O", "O", "O", "O", "O", "O", "O", "O", "O", "O", "O", "O", "O", "O", "O", "O", "O", "O", "O", "O", "O", "O", "O", "O", "O", "O", "O", "O", "O", "O", "O", "O", "O", "O", "O", "O", "O", "O", "Hf", "Hf", "Hf", "Hf", "Hf", "Hf", "Hf", "Hf", "Hf", "Hf", "Ti", "Ti", "Ti", "Pb", "Pb", "Pb", "Pb", "Pb", "Pb", "Pb", "Pb", "Pb", "Pb", "Pb", "Pb", "Pb"], "cell": [[5.757, 0.0, 0.0], [0.0, 5.757, 0.0], [0.03199, -0.109957, 48.998536]], "positions": [[1.13091, 1.674155, 48.421765], [1.09892, 1.784112, 7.600979], [1.09892, 1.784112, 15.778729], [4.016213, 1.148228, 8.695792], [4.016213, 1.148228, 16.873542], [1.772777, 4.498815, 48.480494], [1.740787, 4.608772, 7.659708], [1.740787, 4.608772, 15.837458], [4.65808, 3.972888, 8.754521], [4.65808, 3.972888, 16.932271], [0.645577, 0.39198, 2.044437], [0.645577, 0.39198, 10.222187], [0.645577, 0.39198, 18.399937], [2.062054, 3.133154, 2.044437], [2.062054, 3.133154, 10.222187], [2.062054, 3.133154, 18.399937], [1.09892, 1.784112, 4.665646], [1.09892, 1.784112, 12.843396], [1.09892, 1.784112, 21.021146], [4.016213, 1.148228, 3.570833], [4.016213, 1.148228, 11.748583], [4.016213, 1.148228, 19.926333], [1.740787, 4.608772, 4.606917], [1.740787, 4.608772, 12.784667], [1.740787, 4.608772, 20.962417], [4.65808, 3.972888, 3.512104], [4.65808, 3.972888, 11.689854], [4.65808, 3.972888, 19.867604], [5.111423, 5.36502, 6.133312], [5.111423, 5.36502, 14.311062], [3.694946, 2.623846, 6.133312], [3.694946, 2.623846, 14.311062], [3.694946, 2.623846, 22.488812], [-0.0, -0.0, 0.0], [5.757, -0.0, 8.17775], [5.757, -0.0, 16.3555], [2.8785, 2.8785, 8.17775], [2.8785, 2.8785, 16.3555], [5.757, -0.0, 4.088875], [5.757, -0.0, 12.266625], [5.757, -0.0, 20.444375], [2.8785, 2.8785, 4.088875], [2.8785, 2.8785, 12.266625], [2.8785, 2.8785, 20.444375], [2.939625, 5.456696, 2.044437], [2.939625, 5.456696, 10.222187], [2.939625, 5.456696, 18.399937], [5.641041, 2.567547, 2.044437], [5.641041, 2.567547, 10.222187], [5.641041, 2.567547, 18.399937], [2.817375, 0.300304, 6.133312], [2.817375, 0.300304, 14.311062], [0.115959, 3.189453, 6.133312], [0.115959, 3.189453, 14.311062], [0.115959, 3.189453, 22.488812], [1.173531, 1.702091, 24.276093], [1.183374, 1.668258, 32.432931], [1.193217, 1.634425, 40.589769], [4.02534, 1.138799, 24.552083], [4.035183, 1.104966, 32.708921], [4.045026, 1.071133, 40.865759], [4.022879, 1.147257, 0.024061], [1.736582, 4.601285, 24.50396], [1.746425, 4.567452, 32.660798], [1.756268, 4.533619, 40.817636], [4.588391, 4.037993, 24.77995], [4.598234, 4.00416, 32.936788], [4.608077, 3.970327, 41.093626], [4.58593, 4.046451, 0.251928], [0.234233, 0.174716, 26.571372], [0.244076, 0.140883, 34.72821], [0.253919, 0.10705, 42.885048], [2.686257, 2.668181, 26.625029], [2.6961, 2.634348, 34.781867], [2.705943, 2.600515, 42.938705], [1.516187, 1.423929, 28.855927], [1.52603, 1.390096, 37.012765], [1.535873, 1.356263, 45.169603], [4.334867, 1.504657, 28.582456], [4.34471, 1.470824, 36.739294], [4.354553, 1.436991, 44.896132], [1.436899, 4.201594, 28.630426], [1.446742, 4.167761, 36.787264], [1.456585, 4.133928, 44.944102], [4.255578, 4.282322, 28.356955], [4.265421, 4.248489, 36.513793], [4.275264, 4.214656, 44.670631], [5.527689, 5.565368, 22.484672], [5.537532, 5.531535, 30.64151], [5.547375, 5.497702, 38.798348], [5.557218, 5.463869, 46.955186], [3.085508, 3.03807, 30.587852], [3.095351, 3.004237, 38.74469], [3.105194, 2.970404, 46.901528], [5.759461, -0.008458, 24.528022], [5.769304, -0.042291, 32.68486], [5.779147, -0.076124, 40.841698], [2.880961, 2.870042, 24.528022], [2.890804, 2.836209, 32.68486], [2.900647, 2.802376, 40.841698], [2.8785, 2.8785, 0.0], [5.764383, -0.025374, 28.606441], [5.774226, -0.059207, 36.763279], [5.784069, -0.09304, 44.920117], [2.885883, 2.853126, 28.606441], [2.895726, 2.819293, 36.763279], [2.905569, 2.78546, 44.920117], [2.847715, 0.055174, 26.5867], [2.857558, 0.021341, 34.743538], [2.867401, -0.012492, 42.900376], [5.768107, 2.854641, 26.669655], [5.77795, 2.820808, 34.826493], [0.030793, 2.786975, 42.983331], [2.914207, 5.68491, 22.469344], [2.92405, 5.651077, 30.626182], [2.933893, 5.617244, 38.78302], [2.943736, 5.583411, 46.939858], [5.760659, 2.85161, 30.543227], [5.770502, 2.817777, 38.700065], [5.780345, 2.783944, 46.856903]]}, "structure_after_relaxing_A": {"symbols": ["O", "O", "O", "O", "O", "O", "O", "O", "O", "O", "O", "O", "O", "O", "O", "O", "O", "O", "O", "O", "O", "O", "O", "O", "O", "O", "O", "O", "O", "O", "O", "O", "O", "In", "In", "In", "In", "In", "In", "In", "In", "In", "In", "In", "La", "La", "La", "Y", "Y", "Y", "La", "La", "Y", "Y", "Y", "O", "O", "O", "O", "O", "O", "O", "O", "O", "O", "O", "O", "O", "O", "O", "O", "O", "O", "O", "O", "O", "O", "O", "O", "O", "O", "O", "O", "O", "O", "O", "O", "O", "O", "O", "O", "O", "O", "O", "Hf", "Hf", "Hf", "Hf", "Hf", "Hf", "Hf", "Hf", "Hf", "Hf", "Ti", "Ti", "Ti", "Pb", "Pb", "Pb", "Pb", "Pb", "Pb", "Pb", "Pb", "Pb", "Pb", "Pb", "Pb", "Pb"], "cell": [[5.757, 0.0, 0.0], [0.0, 5.757, 0.0], [0.03199, -0.109957, 48.998536]], "positions": [[1.087772, 1.778314, 48.832146], [1.09892, 1.784112, 7.600979], [1.097668, 1.771048, 15.760881], [4.016213, 1.148228, 8.695792], [3.982444, 1.116536, 16.847809], [1.904998, 4.616408, 48.808644], [1.740787, 4.608772, 7.659708], [1.729172, 4.598193, 15.836803], [4.65808, 3.972888, 8.754521], [4.639181, 3.967697, 16.980976], [0.603856, 0.373851, 2.093519], [0.645577, 0.39198, 10.222187], [0.633123, 0.388564, 18.394505], [2.147483, 3.104173, 2.024891], [2.062054, 3.133154, 10.222187], [2.042183, 3.126297, 18.400608], [1.128609, 1.797528, 4.673642], [1.09892, 1.784112, 12.843396], [0.95932, 1.843268, 20.941585], [4.025966, 1.165703, 3.596047], [4.016213, 1.148228, 11.748583], [4.013489, 1.181038, 19.876949], [1.773108, 4.632136, 4.581825], [1.740787, 4.608772, 12.784667], [1.632131, 4.527351, 20.96448], [4.679314, 3.981897, 3.48129], [4.65808, 3.972888, 11.689854], [4.599396, 3.985117, 19.951076], [5.117411, 5.362641, 6.135475], [5.111423, 5.36502, 14.311062], [3.711864, 2.631368, 6.144309], [3.694946, 2.623846, 14.311062], [3.578573, 2.814383, 22.53916], [0.009533, -0.03675, 0.045881], [5.757, 0.0, 8.17775], [5.747625, -0.000833, 16.356551], [2.8785, 2.8785, 8.17775], [2.867631, 2.866773, 16.3595], [5.755546, 0.008954, 4.111642], [5.757, 0.0, 12.266625], [5.731476, 0.011188, 20.427879], [2.915084, 2.901459, 4.104054], [2.8785, 2.8785, 12.266625], [2.815275, 2.823663, 20.453498], [2.927803, 5.511185, 2.066007], [2.939625, 5.456696, 10.222187], [2.925901, 5.436618, 18.389278], [5.664281, 2.562953, 1.990877], [5.641041, 2.567547, 10.222187], [5.61958, 2.571166, 18.469459], [2.818468, 0.3129, 6.136328], [2.817375, 0.300304, 14.311062], [0.129368, 3.188319, 6.138133], [0.115959, 3.189453, 14.311062], [0.06339, 3.217685, 22.437446], [1.12317, 1.723547, 24.066514], [1.183374, 1.668258, 32.432931], [1.160533, 1.663045, 40.641866], [4.049364, 1.179004, 24.822009], [4.035183, 1.104966, 32.708921], [4.066651, 1.116998, 40.840495], [4.063311, 1.327336, 0.541862], [1.548299, 4.42698, 24.110285], [1.746425, 4.567452, 32.660798], [1.729301, 4.535255, 40.742412], [4.537892, 4.067707, 24.800112], [4.598234, 4.00416, 32.936788], [4.54318, 4.026322, 41.104367], [4.53216, 4.042088, 0.544341], [0.299444, -0.150054, 26.541655], [0.244076, 0.140883, 34.72821], [0.233412, 0.120982, 42.896405], [2.63195, 2.725724, 26.620808], [2.6961, 2.634348, 34.781867], [2.6147, 2.882032, 42.932625], [1.503157, 1.400926, 28.794245], [1.52603, 1.390096, 37.012765], [1.409999, 1.525865, 45.094198], [4.254255, 1.336532, 28.453506], [4.34471, 1.470824, 36.739294], [4.25487, 1.443888, 44.75316], [1.495842, 4.198637, 28.747019], [1.446742, 4.167761, 36.787264], [1.533164, 4.323694, 45.044656], [4.343875, 4.142216, 28.387865], [4.265421, 4.248489, 36.513793], [4.267533, 4.238757, 44.735942], [5.245016, 5.441606, 22.528771], [5.528172, 5.51737, 30.625757], [5.547375, 5.497702, 38.798348], [5.477261, 5.879335, 46.949508], [3.156361, 2.78443, 30.582233], [3.095351, 3.004237, 38.74469], [3.106572, 2.90414, 46.91614], [5.720798, 0.067055, 24.483126], [5.769304, -0.042291, 32.68486], [5.765349, -0.091359, 40.847308], [2.903693, 2.896657, 24.479416], [2.890804, 2.836209, 32.68486], [2.899002, 2.775003, 40.822938], [2.809837, 2.873686, 0.013025], [5.793857, 0.024218, 28.587379], [5.774226, -0.059207, 36.763279], [5.739618, -0.149641, 44.932436], [2.844123, 2.941759, 28.57261], [2.895726, 2.819293, 36.763279], [2.912563, 2.693372, 44.921086], [2.928993, 0.218722, 26.709829], [2.857558, 0.021341, 34.743538], [2.878759, -0.374799, 42.91739], [5.689158, 3.056329, 26.607124], [5.77795, 2.820808, 34.826493], [0.118276, 2.627145, 42.938812], [2.80164, 5.876395, 22.434738], [2.91233, 5.966702, 30.617357], [2.933893, 5.617244, 38.78302], [2.862359, 5.427342, 46.825143], [5.670628, 2.983432, 30.573195], [5.770502, 2.817777, 38.700065], [5.791152, 2.561252, 46.897822]]}}, "run_times": ["r²SCAN relaxation of a strained layer in the DFT code, 4 runs (20 atoms): 94 to 136 s each on 16 vCPUs (AMD EPYC, Intel Xeon).", "r²SCAN bands and permittivity of a strained layer in the DFT code, 2 runs (20 atoms): 194 to 352 s each on 16 vCPUs (Intel Xeon).", "r²SCAN, HSE06, dielectric-dependent hybrid and spin–orbit levels of a strained layer in the DFT code, 2 runs (20 atoms): 303 to 318 s each on 16 vCPUs (Intel Xeon).", "r²SCAN relaxation of the superlattice (120 atoms): 589 s on 16 vCPUs (Intel Xeon)."]}